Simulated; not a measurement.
{"formula": "Ag2Mn2GeS6", "space_group": "C2/m", "property": "effective masses", "method": {"name": "r²SCAN without spin–orbit coupling or phonons, as the bare bands' conductivity masses, averaged over each edge's carriers at 300 K", "program": "The DFT code and BoltzTraP2 26.3.1", "known_error": "We have no test on magnets, whose masses depend strongly on the functional."}, "notes": ["A carrier's mass is the harmonic mean over directions.", "The distance to the next band is the least at one k-point, among the states within 0.1 eV of the edge.", "The masses are averaged over magnetic domains.", "The moments are held in their order, which a real crystal may have lost at 300 K. Another order, even of nearly the same energy, can halve or double a heavy mass.", "The remaining notes are on the crystal's structure and ground state.", "r²SCAN can choose the wrong magnetic order, or give one to a crystal that really has none."], "caution": "Some of these results are doubtful; see the notes after them.", "structure": {"cell": {"a": 6.373, "b": 10.261, "c": 6.699, "beta": 101.33}, "sites": [["Ag", "4g", 0, 0.1573, 0], ["Mn", "4h", 0, 0.3362, 0.5], ["Ge", "2c", 0, 0, 0.5], ["S", "4i", 0.7068, 0, 0.6958], ["S", "8j", -0.184, 0.1676, 0.2897]], "relaxed_in": "r²SCAN", "starting_structure": "a calculated one from the Alexandria database"}, "values": {"electron_mass_mₑ": 0.76, "electron_masses_by_direction_mₑ": {"along b": 0.57, "at 9° from [101]": 0.67, "at 12° from [10−1]": 1.4}, "electron_density_of_states_mass_mₑ": 1.3, "effective_density_of_conduction_states_at_300_K_per_cm3": 3.6e+19, "distance_to_the_next_conduction_band_of_its_spin_eV": 0.34, "hole_mass_mₑ": 1.0, "hole_masses_by_direction_mₑ": {"at 13° from a": 0.76, "along b": 0.86, "at 13° from the normal to the ab plane": 2.0}, "hole_density_of_states_mass_mₑ": 2.0, "effective_density_of_valence_states_at_300_K_per_cm3": 7.2e+19, "distance_to_the_next_valence_band_of_its_spin_eV": 0.26}, "ground_state": {"method": "r²SCAN", "program": "dft", "energy_above_hull_meV_per_atom": 61, "magnetic_order": "antiferromagnetic"}, "notes_on_the_results": {"notes": ["The gap of these bands, 0.31 eV, is well under HSE06's, 0.81, but HSE06 can overstate the gaps of such compounds, so either may be the nearer.", "The real crystal may be a metal, without these band edges.", "The magnetic cell is twice as large as the crystal's primitive cell. That folds the bands, so the next band can be the same one, brought from another wavevector.", "The remaining notes are on the crystal's structure and ground state.", "The crystal's relaxation moved far from the starting structure.", "Without a U, the gap in r²SCAN of a compound with moments on an open d shell can be several times too narrow."]}, "run_times": {"this_property": ["r²SCAN single point with band energies, 7 runs (22 atoms, 224 k-points, spin-polarised): from 58 s (bands at 2 k-points) to 3.3 min (bands at 243 k-points) on 16 vCPUs (AMD EPYC), summing to 14 min.", "BoltzTraP2, band interpolation and Boltzmann transport (22 atoms, 10 bands, 546 irreducible k-points): 33 s on 4 vCPUs (AMD EPYC).", "Together these used 3.7 vCPU-hours."]}}